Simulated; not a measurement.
{"formula": "GeSiSe3", "space_group": "C2/m", "property": "point defect", "of": {"defect": "Ge vacancy"}, "method": {"name": "r²SCAN+rVV10 supercell at one k-point, searched from several starting structures in PBEsol, corrected for its size, and set against HSE06's band edges", "program": "VASP 6.6.1, with our DFT code for the band edges and the permittivity, and pydefect 0.10.1 for the correction"}, "notes": ["Charges from +2 to −2 were calculated, in a supercell of 50 atoms whose images lie 10.9 Å apart. There, at one mean-value k-point, away from Γ, VASP relaxed 23 defect structures with PBEsol, and then, with r²SCAN+rVV10, the best at each charge that the defect held. A relaxation stops, often at its first step in the second functional, once it is predicted to gain under 4 meV more in the first or 8 meV in the second, and that gain is counted. One that runs out of steps may have up to 50 meV left. The size correction (after Kumagai and Oba) uses a static permittivity of 7.3 to 11.8 by axis."], "caution": "Some of these results are doubtful; see the notes after them.", "structure": {"cell": {"a": 11.943, "b": 3.627, "c": 11.646, "beta": 91.08}, "sites": [["Ge", "4i", 0.101, 0, 0.1245], ["Si", "4i", 0.3911, 0, 0.296], ["Se", "4i", 0.1478, 0, 0.5868], ["Se", "4i", 0.312, 0, 0.1205], ["Se", "4i", 0.4155, 0, 0.7193]], "relaxed_in": "r²SCAN+rVV10", "starting_structure": "a calculated one from the Alexandria database"}, "values": {"stable_charges": null, "transition_levels": null, "formation_energy_with_fermi_level_at_valence_band_top_eV": null, "formation_energy_with_fermi_level_in_mid_gap_eV": null}, "ground_state": {"method": "r²SCAN+rVV10", "program": "our DFT code", "energy_above_hull_meV_per_atom": 63, "magnetic_order": "none"}, "notes_on_the_results": {"notes": ["The band edges are HSE06's, by our DFT code, 1.5 eV apart. Aligned by the mean electrostatic potential, HSE06's valence-band top lies 0.28 eV below r²SCAN+rVV10's, and its conduction-band bottom 0.21 eV above r²SCAN+rVV10's, whose gap is 1.05 eV with the supercell's settings. Unless it is said below, a deep level stays put while those edges move, so its depth changes by that edge's shift.", "The defect's levels aren't settled, since at a charge of +2 and +1 the whole cell rearranged. Started from the same rearrangement, the perfect supercell gains nothing that matters in PBEsol, so the rearrangement is the defect's own, and reaches too far for this cell.", "The study goes on without counting those runs of the defect, so none of the numbers below is settled. As the Fermi level rises through the gap, the defect's charge goes from 0 to −1, then −2. (0/−1) isn't settled: at a charge of 0, a further hole may well be held like the one before it, but this method can't show by how much. (−1/−2) lies 0.36 eV above the valence-band top and 1.18 eV below the conduction-band bottom: its hole traps itself on a pair of Se that were 3.64 Å apart. That comes from the closed shell's own orbital, counted from the band edge, which avoids the self-interaction that spreads such a carrier. This level moves with that edge, so HSE06's shift is no part of its depth. In our tests a carrier that spreads this far over its neighbours came out 0.2 to 0.3 eV too deep in a cell of the usual size. It isn't known whether the defect can turn positive.", "At a charge of −2, its 3 nearest Se (at first 2.52 to 2.58 Å away) move by up to 0.2 Å outwards and 0.2 Å inwards. At a charge of −1 the defect has the trapped hole. It is shared by two Se, which close from 3.64 to 3.41 Å and hold 30% and 25% of its orbital. Farther out, one Se at 3.64 Å moves most, by 0.28 Å.", "Formation energy, not settled: 0.26 eV with the Fermi level in mid-gap (1.34 eV or less at the valence-band top and −1.28 eV at the conduction-band bottom), under the conditions of growth that favour the defect most, with a chemical potential, counted from the element at 0 K, of −0.07 eV for Ge, in equilibrium with solid GeSe from Alexandria and solid GeSe₂ from the Materials Project. Under the conditions that favour it least, it costs 0.07 eV more. Where the energy is below zero, the defect would form until it had moved the Fermi level. These energies put the crystal 63 meV per atom above its competing phases of other formulas, so it is taken as level with them, which narrows the chemical potentials' range or fixes them.", "At a charge of −1 the defect can capture an electron from the conduction-band bottom, which frees 1.18 eV. Its luminescence isn't settled, since its levels aren't, so these numbers are only for information. The atoms then move, by 5.8 amu^½ Å in mass-weighted distance, and give 0.21 eV to phonons, so the emission peaks at 0.97 eV. Of that relaxation, 0.04 eV is the correction for the cell's size, mostly for the ions' polarisation beyond it. The motion and its forces are only those within the cell. By the forces that set off that motion, the phonons' mean energy is 29 meV, and so the Huang–Rhys factor is 7.5. That makes the band 0.18 eV wide at half its height in the cold, and 0.26 eV at 300 K. The two states' parabolas cross 1.1 eV up, which is the classical barrier to capture without light. Any error in HSE06's gap passes into these energies.", "At a charge of +2, +1 and 0 at least one starting structure didn't settle, or rearranged the whole cell, and is left out. At a charge of 0 or above, the vacancy's holes can bond the anions around it in many ways. So further starting structures brought those anions together, or moved one towards the empty site. The most promising new structures, if any, were also relaxed in r²SCAN+rVV10, and count where it finds them clearly lower. A still lower one isn't ruled out.", "These further numbers aren't settled. A state at a charge of 0 isn't counted, since this method can't put a further, loosely held hole on the same footing as the trapped first one. Another state at a charge of +2 isn't counted, since the whole cell rearranged. Another state at a charge of +1 isn't counted, since the whole cell rearranged, and some of the charge is in a band. If they are counted, then by r²SCAN+rVV10's own states, at +2, +1, 0, −1 and −2, without the trapped one, (0/−1) lies 0.15 eV inside the valence band, the uncounted state at a charge of +2 misses being stable by 0.07 eV and the uncounted state at a charge of +1 misses being stable by 0.37 eV. A carrier in a wide orbital is counted from its band edge there, and moves with it from r²SCAN to HSE06. The energy of so spread a hole depends on the cell. At its one k-point, the perfect crystal's highest filled level lies 0.33 eV below the valence-band top.", "The remaining notes are on the crystal's structure and ground state.", "At its size, the gap in r²SCAN+rVV10 is typically 20 to 40% too narrow, by our tests, and can be under half the real one."], "on_the_method": {"known_error": "This sort of defect wasn't checked systematically, but donors' levels deeper than 0.1 eV were 0.4 eV from measured ones on average, and anion vacancies' 0.6 eV; formation energies were 0.5 eV off for Schottky and Frenkel pairs, nearly all in halides, and a like calculation of neutral oxygen vacancies was 0.8 eV off."}}, "run_times": {"this_property": ["Our DFT code, r²SCAN single point, 2 runs (10 atoms): 9 s (48 k-points) and 18 s (160 k-points) on 4 vCPUs (Intel Xeon 6975P-C).", "Our DFT code, r²SCAN single point with band energies, 3 runs (10 atoms, 48 k-points): from 9 s (bands at 10 k-points) to 17 s (bands at 31 k-points) on 4 vCPUs (Intel Xeon), summing to 42 s.", "Our DFT code, HSE06 single point with band energies (10 atoms, 96 k-points, bands at 2 k-points): 35 min on 16 vCPUs (AMD EPYC).", "Our DFT code, r²SCAN single point with band energies (10 atoms, 96 k-points, bands at 4 k-points): 15 s on 4 vCPUs (AMD EPYC).", "Our DFT code, r²SCAN DFPT Γ-point phonons, permittivity and Born charges with their ground state (10 atoms, 96 k-points, 324-point k-mesh for the density and further k-points of its own for the field's response): 1.9 min on 16 vCPUs (AMD EPYC).", "pydefect, finite-size charge corrections, 25 runs: 2 to 4 s each on 4 vCPUs, summing to 62 s.", "Its runs, timed or not, include those on the perfect crystal, and any on an element, but not those behind its hull of competing phases."]}}